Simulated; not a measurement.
{"formula": "CsTl2PuBr6", "space_group": "P2_1/c", "property": "orbital make-up of the electronic states", "method": {"name": "r²SCAN+U (U = 1 eV on Pu), with Löwdin's projections of the states", "program": "dft", "known_error": "We haven't tested it with a U on an f shell, and without a U another choice of orbitals often changes a share by 10 to 60% of itself, and typically moves a centre by 0.1 eV, or by 0.3 for an early metal's d and 0.7 for a metal's p."}, "notes": ["The DFT code projects the states on free atoms' orbitals, made orthogonal by Löwdin's method, and our own script averages over energy, so counts and shares are approximate.", "A shell's centre is the mean energy of the middle 80% of its filled states, over all its element's atoms, and its marks are the means around their 10% and 90% points. Its count includes its share of the bonds, so a formally empty shell has one too.", "Energies are from the valence-band top, and states are counted down to −12 eV, or −17 for Cs 5p, Tl 6s, Tl 6p, Pu 6d and Br 4p. A shell may have gaps between its marks, so its centre is a mean and needn't be a level. Weight in a distant band can pull a mark far out, and the centre too.", "The U lowers the filled states of the shell that it acts on and raises the empty ones, so these figures depend on its size.", "In reality the 5f states of Pu are much changed by spin–orbit coupling and by correlation, which are left out, so their figures are only a rough guide.", "The shares of the highest filled and the lowest empty state are means over any states that are degenerate with them. Those within 0.3 eV can differ, since a flatter band nearby can outweigh that state.", "The rest of the states lies in shells that aren't named, such as most elements' outer s, or in no orbital, as between the atoms. Most metals' empty p shells aren't projected on, so their neighbours' counts and shares take in part of that weight.", "The empty d shell of Cs isn't projected on, so the other atoms' shares take in part of that weight.", "The d shell of Pu is wide enough to take in part of the neighbours' states, so its weight in the filled states can be too high.", "These states are calculated without spin–orbit coupling, which would split Br 4p, Cs 5p and Tl 6p.", "The remaining notes are on the crystal's structure and ground state.", "With spin–orbit coupling a gap in r²SCAN+U is usually too narrow, so it needn't be nearer the real one than the gap without.", "r²SCAN+U can choose the wrong magnetic order, or give one to a crystal that really has none."], "caution": "The crystal's structure or ground state is in some doubt; see the notes after the results.", "structure": {"cell": {"a": 7.835, "b": 9.144, "c": 13.248, "beta": 121.32}, "sites": [["Cs", "2a", 0, 0, 0], ["Tl", "4e", 0.1999, 0.0623, 0.7238], ["Pu", "2d", 0.5, 0, 0.5], ["Br", "4e", 0.1543, 0.1524, 0.4682], ["Br", "4e", 0.2357, 0.7484, 0.8846], ["Br", "4e", 0.4356, 0.1101, 0.279]], "relaxed_in": "r²SCAN+U (U = 1 eV on Pu)", "starting_structure": "a calculated one from the Alexandria database"}, "values": {"filled_shells": {"Cs 5p": {"electrons_per_atom": 6.0, "centre_eV": -7.62, "lower_mark_eV": -7.7, "upper_mark_eV": -7.6}, "Tl 6s": {"electrons_per_atom": 1.9, "centre_eV": -3.94, "lower_mark_eV": -4.9, "upper_mark_eV": -1.0}, "Tl 6p": {"electrons_per_atom": 0.7, "centre_eV": null, "lower_mark_eV": null, "upper_mark_eV": -1.5}, "Pu 6d": {"electrons_per_atom": 1.8, "centre_eV": null, "lower_mark_eV": null, "upper_mark_eV": -1.8}, "Pu 5f": {"electrons_per_atom": 5.3, "centre_eV": -0.59, "lower_mark_eV": -1.9, "upper_mark_eV": 0.0}, "Br 4p": {"electrons_per_atom": 5.4, "centre_eV": -1.95, "lower_mark_eV": -3.0, "upper_mark_eV": -1.1}}, "shares_within_0.3_eV_of_the_valence_band_top_percent": {"Pu 5f": 86, "Br 4p": 12, "Tl 6s": 1, "Tl 6p": 1, "the rest": 1}, "shares_within_0.3_eV_of_the_conduction_band_bottom_percent": {"Pu 5f": 92, "Br 4p": 6, "the rest": 1}, "shares_of_the_highest_filled_state_percent": {"Pu 5f": 86, "Br 4p": 11, "Tl 6s": 2, "the rest": 1}, "shares_of_the_lowest_empty_state_percent": {"Pu 5f": 93, "Br 4p": 5, "Tl 6p": 1, "the rest": 2}, "other_spins_edge_below_the_valence_band_top_eV": 0.58, "other_spins_edge_above_the_conduction_band_bottom_eV": 1.61, "top_and_bottom_have_opposite_spins": false}, "ground_state": {"method": "r²SCAN+U", "program": "dft", "energy_above_hull_meV_per_atom": 28, "magnetic_order": "ferromagnetic", "kind_of_order_is_decided_in_this_method": false}, "notes_on_the_results": {"notes": ["Part of Tl 6p lies far down, among the s bands, which pull its lower mark down to −14.1 eV, and can pull its centre too, which comes out at −3.86 eV, so neither is given as a value.", "Part of Pu 6d lies far down, among the s bands, which pull its lower mark down to −14.2 eV, and can pull its centre too, which comes out at −4.64 eV, so neither is given as a value.", "The highest energy at which Cs 5p holds most of the states is −7.59 eV, and the next band begins 2.60 eV above that.", "The remaining notes are on the crystal's structure and ground state.", "The ground state's moments on plutonium are the spins alone, without the orbital moments that spin–orbit coupling brings. The real moments on plutonium, and their order, may be quite different, or they may vanish.", "The magnetic order is undecided, since the lowest states are too close to rank with confidence. The spins lie 7.8 Å or more apart and hardly couple, so they would be paramagnetic at all but the lowest temperatures.", "The electrons with a U may settle in several states, and this is the lowest that a search found in this cell."]}, "run_times": {"this_property": ["r²SCAN+U single point with density of states (20 atoms, 36 k-points, 210-point k-mesh for the density of states, spin-polarised): 2.7 min on 16 vCPUs (Intel Xeon)."]}}